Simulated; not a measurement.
{"formula": "Hf4Rh3Cu", "space_group": "I4/mmm", "property": "electric field gradients and quadrupole couplings", "method": {"name": "r²SCAN", "program": "dft", "known_error": "In our tests on 74 crystals, 83 quadrupole couplings of various elements lay typically 10% from the measured ones, and within 25% four times in five, though small ones can be far off."}, "notes": ["The gradients are for atoms at rest. Vzz is the tensor's principal value of largest size. A coupling is the size of eQVzz/h, for the isotope's tabulated quadrupole moment Q (Stone, IAEA, INDC(NDS)-0833, 2021). A site's number counts its element's sites in the structure's order.", "Spin–orbit coupling is left out, which can move the gradients at and beside Hf. In our tests it moved some heavy elements' by next to nothing, and Bi's in Bi₂Se₃ by over half."], "caution": "Some of these results are doubtful; see the notes after them.", "values": {"sites": {"Hf": {"Vzz_1e21_V_per_m2": -2.21, "asymmetry": 0.62, "isotope": "177Hf", "quadrupole_coupling_size_MHz": 180, "highest_NQR_line_MHz": 37.0}, "Rh1": {"Vzz_1e21_V_per_m2": 5.48, "asymmetry": 0.0}, "Rh2": {"Vzz_1e21_V_per_m2": -2.14, "asymmetry": 0.0}, "Cu": {"Vzz_1e21_V_per_m2": -0.72, "asymmetry": 0.0, "Vzz_axis": "along c (towards a neighbouring Rh)", "isotope": "63Cu", "quadrupole_coupling_size_MHz": 3.82, "highest_NQR_line_MHz": 1.91}}}, "structure": {"cell": {"a": 4.649, "c": 12.692}, "sites": [["Hf", "8g", 0, 0.5, 0.1248], ["Rh", "2a", 0, 0, 0], ["Rh", "4e", 0, 0, 0.2557], ["Cu", "2b", 0, 0, 0.5]], "relaxed_in": "r²SCAN", "starting_structure": "a calculated one from the Alexandria database"}, "ground_state": {"method": "r²SCAN", "program": "dft", "energy_above_hull_meV_per_atom": 62, "magnetic_order": "none"}, "notes_on_the_results": {"notes": ["At Cu, a coarser mesh of k-points changes the gradient by 5%.", "By Löwdin's projections, Cu's d orbitals hold 9.66 electrons, and dxy + dx²−y² − (dxz + dyz)/2 − dz² is 0.00, with z along the axis of Vzz. These counts move charge from anions to cations, so they compare only between sites with like neighbours, and to about 0.03 electron. A positive imbalance makes Vzz more positive, but uneven p orbitals, which aren't counted, often outweigh it.", "At Hf, Rh1 and Rh2, a coarser mesh of k-points may change the gradient by up to a quarter, or by 0.04 × 10²¹ V/m² where it is small."]}, "run_times": {"this_property": ["r²SCAN single point with electric field gradients (8 atoms, 3,087 k-points): 19 s on 16 vCPUs (AMD EPYC).", "r²SCAN single point with electric field gradients (8 atoms, 1,600 k-points): 44 s on 4 vCPUs (AMD EPYC).", "r²SCAN single point (8 atoms, 800 k-points): 32 s on 4 vCPUs (AMD EPYC).", "Together these used 10 vCPU-minutes."]}}